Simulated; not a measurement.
{"formula": "La8NiRuRh2", "space_group": "P2/m", "property": "Bader charges", "method": {"name": "r²SCAN, with Bader's analysis of the density", "program": "our DFT code", "known_error": "In our tests on over 100 crystals, our DFT code's and VASP's mean charges of an element differed by 0.01 e in the median, and by about 0.3 e at most, in perchlorates, where our DFT code's match a calculation with all the electrons."}, "notes": ["Sites are numbered by element in the order of the structure's list, and are given only where an element's atoms differ by 0.05 e or more.", "A Bader charge is not an oxidation state: in a salt it's usually smaller, and in an alloy it also counts how the atoms share the space.", "Our own script averages the atoms' charges, and gives any maximum of the density on a bond between two like atoms of a non-metal or metalloid to those atoms.", "Electrons between the atoms, as in an electride, count as an atom's unless the density has a maximum there."], "values": {"mean_charges_e": {"La": 0.98, "Ni": -1.75, "Ru": -2.09, "Rh": -2.01}, "charges_of_unlike_sites_e": {"La1": 0.99, "La2": 1.03, "La3": 0.96}, "mean_basin_volumes_Å3": {"La": 31.7, "Ni": 30.6, "Ru": 35.9, "Rh": 35.4}}, "structure": {"cell": {"a": 6.778, "b": 8.469, "c": 6.812, "beta": 90.62}, "sites": [["La", "2m", 0.2874, 0, 0.675], ["La", "2n", 0.2813, 0.5, 0.6757], ["La", "4o", 0.2115, 0.2504, 0.1706], ["Ni", "1a", 0, 0, 0], ["Ru", "1b", 0, 0.5, 0], ["Rh", "2l", 0.5, 0.2492, 0.5]], "relaxed_in": "r²SCAN", "starting_structure": "a calculated one from the Alexandria database"}, "ground_state": {"method": "r²SCAN", "program": "our DFT code", "energy_above_hull_meV_per_atom": 43, "magnetic_order": "none"}, "run_times": {"this_property": ["Our DFT code, r²SCAN single point with Bader charges (12 atoms, 240 k-points): 27 s on 16 vCPUs (AMD EPYC)."]}}